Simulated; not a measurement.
{"material": "amorphous Zn₀.₆La₀.₄O₁.₂ on Si", "family": "amorphous insulators on silicon, germanium and other cubic channels", "design": {"channel": "Si", "host": "Zn", "guest": "La", "share": 0.4, "nitrogen": 0}, "what": "one cell of amorphous Zn₀.₆La₀.₄O₁.₂", "formula": "La20Zn30O60", "method": "Quenched from the melt with the learned potential PET-MAD, which also gave the vibrations, and relaxed with its cell in r²SCAN (our DFT code). The gap with vibrations is from one snapshot, so its difference from the gap at rest is noisy. A gap is at Γ. It passes over one filled level for every 20 anions, and up to as many empty ones that are spread over fewer than ten atoms. The optical permittivity is from r²SCAN in VASP.", "check_against_measurements": {"summary": "This method failed its check, against internal photoemission from one group on 12 channels and photoemission from seven groups on silicon. Between channels, a change in the insulator's conduction edge over the channel's valence edge was 0.68 eV off (root mean square), where 0.5 was allowed and predicting no change gives 0.70. A change of insulator was 0.69 eV off for electrons, against 0.64, and 0.87 for holes, against 0.92. Without silica, both were about twice as far off as predicting no change. Against internal photoemission, the conduction edges of insulators other than silica lay 0.5 eV too low on silicon, on average, and 0.5 eV too high on germanium. Barriers for holes were 0.7 eV too high on average, and Al₂O₃'s and HfO₂'s on silicon 0.9 to 2.3 eV too high. Nine of the alloy channels weren't compared, SiGe among them. The channel's gap, which the barrier for electrons subtracts, is unchecked, as are the density, the permittivity and the bonds.", "properties": {}}, "caveats": ["By our own rule, a cell is partly crystallised if its cations' strongest Bragg peak is over half a perfect crystal's. Glassy ones have 0.15 to 0.4 of it, and some lie between.", "The hybrid's gaps of these glasses can miss those of real films by about 2 eV either way. Silica's is 9.9 eV against a measured 8.9 (Afanas'ev and Stesmans, 2000)."], "quench_ps": 14.7, "partly_crystallised": false, "density_g_cm3": 5.67, "optical_permittivity_zz": 3.963, "gap_ev": {"r2scan": 2.654, "hse06": 3.731, "dielectric_dependent_pbe0": 4.483, "dielectric_dependent_pbe0_with_vibrations": 4.399}, "cations": {"La": {"anions_around": 6.45, "median_bond_angstrom": 2.463}, "Zn": {"anions_around": 3.833, "median_bond_angstrom": 1.963}}, "largest_force_left_ev_angstrom": 0.02, "structure_from_learned_potential": {"lattice_angstrom": [[11.856, 0.0, 0.0], [0.0, 11.856, 0.0], [0.0, 0.0, 11.856]], "sites_fractional": [["Zn", 0.3045, 0.245, 0.051], ["O", 0.6688, 0.8145, 0.5101], ["Zn", 0.6394, 0.3254, 0.6925], ["Zn", 0.2372, 0.5101, 0.1129], ["La", 0.9226, 0.8193, 0.1883], ["Zn", 0.0739, 0.8459, 0.4181], ["O", 0.7462, 0.5208, 0.4397], ["La", 0.0454, 0.5985, 0.6456], ["La", 0.8091, 0.5225, 0.8176], ["O", 0.3705, 0.8388, 0.837], ["La", 0.1464, 0.0003, 0.107], ["O", 0.4497, 0.8468, 0.2123], ["Zn", 0.4119, 0.1724, 0.5645], ["La", 0.6798, 0.1062, 0.8697], ["La", 0.5085, 0.8785, 0.3999], ["La", 0.4215, 0.949, 0.0092], ["O", 0.7656, 0.1977, 0.0475], ["Zn", 0.8149, 0.35, 0.0422], ["La", 0.5054, 0.4401, 0.0145], ["O", 0.1902, 0.5601, 0.9681], ["O", 0.9208, 0.4205, 0.662], ["O", 0.0132, 0.1015, 0.9714], ["O", 0.5498, 0.2748, 0.5661], ["Zn", 0.6113, 0.1722, 0.1215], ["O", 0.8095, 0.2664, 0.447], ["O", 0.709, 0.9923, 0.3462], ["La", 0.7607, 0.8346, 0.7054], ["O", 0.8893, 0.6375, 0.0997], ["O", 0.2143, 0.5129, 0.4959], ["O", 0.7935, 0.9476, 0.8888], ["O", 0.8603, 0.393, 0.2015], ["O", 0.0323, 0.1762, 0.6409], ["O", 0.1255, 0.8124, 0.2626], ["Zn", 0.2928, 0.7725, 0.1993], ["Zn", 0.4857, 0.7171, 0.8475], ["Zn", 0.8657, 0.639, 0.4579], ["O", 0.8601, 0.9993, 0.5415], ["Zn", 0.4342, 0.2172, 0.8703], ["O", 0.4995, 0.0465, 0.5066], ["O", 0.5702, 0.7555, 0.7117], ["La", 0.1362, 0.6067, 0.3453], ["O", 0.0491, 0.939, 0.7627], ["Zn", 0.9556, 0.9638, 0.8957], ["O", 0.7753, 0.7113, 0.8793], ["Zn", 0.7075, 0.8318, 0.9744], ["Zn", 0.0006, 0.0071, 0.6261], ["Zn", 0.271, 0.534, 0.8218], ["O", 0.0632, 0.2758, 0.3897], ["Zn", 0.9265, 0.7113, 0.9477], ["O", 0.9099, 0.779, 0.3829], ["La", 0.6195, 0.6233, 0.5551], ["O", 0.2579, 0.8395, 0.0611], ["O", 0.5494, 0.7883, 0.9821], ["La", 0.3948, 0.2599, 0.2802], ["O", 0.612, 0.0179, 0.0648], ["O", 0.2204, 0.6665, 0.7333], ["Zn", 0.0748, 0.4732, 0.8838], ["O", 0.9414, 0.4142, 0.9551], ["O", 0.2863, 0.129, 0.1607], ["O", 0.5857, 0.2178, 0.2738], ["O", 0.309, 0.6146, 0.2319], ["O", 0.4912, 0.2451, 0.04], ["O", 0.7584, 0.2191, 0.72], ["La", 0.184, 0.7971, 0.8788], ["O", 0.497, 0.4292, 0.3495], ["O", 0.7254, 0.8121, 0.1444], ["O", 0.0957, 0.9957, 0.4791], ["Zn", 0.4581, 0.5795, 0.2971], ["O", 0.3477, 0.871, 0.5321], ["La", 0.4619, 0.9436, 0.6962], ["Zn", 0.9709, 0.4947, 0.0976], ["Zn", 0.5571, 0.7462, 0.1414], ["Zn", 0.679, 0.9641, 0.1961], ["O", 0.5374, 0.3343, 0.8275], ["O", 0.9778, 0.5114, 0.433], ["La", 0.6808, 0.1152, 0.5314], ["Zn", 0.9058, 0.2601, 0.683], ["O", 0.2823, 0.2641, 0.8962], ["La", 0.161, 0.3366, 0.5549], ["O", 0.0069, 0.8435, 0.0037], ["La", 0.1571, 0.137, 0.8158], ["O", 0.4292, 0.5616, 0.8701], ["O", 0.5831, 0.5857, 0.1689], ["O", 0.661, 0.4877, 0.6999], ["La", 0.6927, 0.3752, 0.317], ["Zn", 0.2409, 0.9886, 0.5462], ["O", 0.6521, 0.002, 0.6968], ["La", 0.9533, 0.1232, 0.3941], ["O", 0.3418, 0.3872, 0.1343], ["O", 0.8461, 0.6677, 0.6218], ["Zn", 0.8573, 0.4143, 0.5128], ["O", 0.1246, 0.7252, 0.5106], ["O", 0.9522, 0.0305, 0.2086], ["Zn", 0.8978, 0.1168, 0.083], ["O", 0.2939, 0.0988, 0.6548], ["Zn", 0.4969, 0.4753, 0.7497], ["O", 0.7054, 0.4656, 0.9971], ["O", 0.4862, 0.0663, 0.8532], ["O", 0.4741, 0.6841, 0.4242], ["Zn", 0.7336, 0.5925, 0.1017], ["Zn", 0.4483, 0.3985, 0.5036], ["La", 0.3182, 0.6755, 0.5666], ["O", 0.4404, 0.5197, 0.6076], ["O", 0.2299, 0.0087, 0.9311], ["O", 0.0927, 0.4788, 0.1994], ["Zn", 0.7946, 0.8835, 0.4367], ["O", 0.9944, 0.6207, 0.8327], ["O", 0.1572, 0.4326, 0.7438], ["O", 0.3303, 0.2801, 0.4703], ["Zn", 0.991, 0.3919, 0.305]]}, "structure_after_r2scan": {"lattice_angstrom": [[11.951, -0.077, -0.047], [-0.077, 11.749, -0.091], [-0.047, -0.091, 11.889]], "sites_fractional": [["Zn", 0.3153, 0.2403, 0.0497], ["O", 0.6625, 0.8196, 0.5017], ["Zn", 0.6411, 0.3292, 0.6915], ["Zn", 0.2343, 0.4998, 0.114], ["La", 0.9247, 0.8189, 0.1898], ["Zn", 0.0745, 0.8441, 0.4193], ["O", 0.7442, 0.5219, 0.4417], ["La", 0.0424, 0.5963, 0.644], ["La", 0.8065, 0.5245, 0.8201], ["O", 0.3699, 0.8389, 0.8365], ["La", 0.1472, 0.0015, 0.1062], ["O", 0.4471, 0.8433, 0.2107], ["Zn", 0.4138, 0.171, 0.5624], ["La", 0.681, 0.1107, 0.8689], ["La", 0.4977, 0.8734, 0.3995], ["La", 0.422, 0.9506, 0.0117], ["O", 0.7684, 0.1968, 0.0472], ["Zn", 0.8109, 0.3527, 0.0415], ["La", 0.5038, 0.444, 0.0132], ["O", 0.188, 0.5501, 0.97], ["O", 0.9145, 0.4249, 0.6631], ["O", 0.0182, 0.1057, 0.9724], ["O", 0.552, 0.2739, 0.5651], ["Zn", 0.6141, 0.1739, 0.1191], ["O", 0.8074, 0.2653, 0.4484], ["O", 0.7408, 0.0071, 0.3455], ["La", 0.76, 0.8384, 0.705], ["O", 0.8873, 0.6389, 0.0965], ["O", 0.2073, 0.5083, 0.5008], ["O", 0.7953, 0.9535, 0.8889], ["O", 0.8565, 0.3971, 0.2007], ["O", 0.0326, 0.1784, 0.6491], ["O", 0.1246, 0.8075, 0.2634], ["Zn", 0.2898, 0.7671, 0.1955], ["Zn", 0.4848, 0.7187, 0.8467], ["Zn", 0.8651, 0.64, 0.4554], ["O", 0.8575, 0.9945, 0.5531], ["Zn", 0.4372, 0.2181, 0.8659], ["O", 0.4991, 0.0451, 0.5025], ["O", 0.5658, 0.7575, 0.7083], ["La", 0.1359, 0.6015, 0.3455], ["O", 0.052, 0.9398, 0.7645], ["Zn", 0.9573, 0.9657, 0.8959], ["O", 0.7759, 0.7159, 0.879], ["Zn", 0.7089, 0.8373, 0.9762], ["Zn", 0.0007, 0.0081, 0.6295], ["Zn", 0.2675, 0.5271, 0.8245], ["O", 0.0556, 0.2718, 0.391], ["Zn", 0.9262, 0.7153, 0.9468], ["O", 0.9104, 0.7807, 0.3822], ["La", 0.6169, 0.6252, 0.5517], ["O", 0.2569, 0.8387, 0.0608], ["O", 0.5517, 0.7907, 0.9807], ["La", 0.3996, 0.2568, 0.2803], ["O", 0.6139, 0.0158, 0.0717], ["O", 0.2181, 0.6609, 0.7354], ["Zn", 0.0694, 0.4707, 0.8813], ["O", 0.9362, 0.4157, 0.9544], ["O", 0.3018, 0.1189, 0.1548], ["O", 0.587, 0.2143, 0.2724], ["O", 0.3066, 0.61, 0.2323], ["O", 0.4974, 0.2476, 0.0361], ["O", 0.7589, 0.2233, 0.7213], ["La", 0.183, 0.7984, 0.878], ["O", 0.5009, 0.4287, 0.3493], ["O", 0.7267, 0.8149, 0.1458], ["O", 0.0927, 0.996, 0.4819], ["Zn", 0.4561, 0.5767, 0.2939], ["O", 0.3428, 0.8701, 0.5338], ["La", 0.4612, 0.9441, 0.697], ["Zn", 0.9699, 0.4971, 0.0979], ["Zn", 0.5596, 0.7502, 0.1393], ["Zn", 0.6907, 0.9723, 0.201], ["O", 0.5381, 0.3367, 0.8233], ["O", 0.9737, 0.5118, 0.4306], ["La", 0.6816, 0.1138, 0.5326], ["Zn", 0.9071, 0.2634, 0.686], ["O", 0.2886, 0.2668, 0.8972], ["La", 0.1632, 0.3272, 0.5559], ["O", 0.0089, 0.8472, 0.0043], ["La", 0.1591, 0.1398, 0.8187], ["O", 0.4257, 0.5619, 0.8696], ["O", 0.5815, 0.5879, 0.1683], ["O", 0.659, 0.4937, 0.7003], ["La", 0.6936, 0.3742, 0.3168], ["Zn", 0.2373, 0.9886, 0.5492], ["O", 0.6497, 0.0038, 0.6981], ["La", 0.9446, 0.1156, 0.3922], ["O", 0.3443, 0.3834, 0.1373], ["O", 0.8463, 0.6764, 0.6182], ["Zn", 0.8564, 0.4153, 0.5121], ["O", 0.1252, 0.7232, 0.5099], ["O", 0.9572, 0.0328, 0.2038], ["Zn", 0.9018, 0.1203, 0.0806], ["O", 0.2945, 0.1026, 0.6547], ["Zn", 0.4976, 0.4788, 0.7493], ["O", 0.7023, 0.4681, 0.9973], ["O", 0.4883, 0.0662, 0.8556], ["O", 0.4672, 0.6803, 0.4253], ["Zn", 0.7318, 0.5959, 0.1036], ["Zn", 0.4521, 0.3955, 0.502], ["La", 0.3161, 0.6709, 0.5713], ["O", 0.4412, 0.5179, 0.6061], ["O", 0.231, 0.0093, 0.9313], ["O", 0.09, 0.4707, 0.1987], ["Zn", 0.7953, 0.8816, 0.4384], ["O", 0.994, 0.622, 0.8334], ["O", 0.1527, 0.4245, 0.7441], ["O", 0.3325, 0.2771, 0.4681], ["Zn", 0.9864, 0.3861, 0.3034]]}, "run_times": ["r²SCAN and HSE06 on the channel's crystal in our DFT code (8 atoms): 26 s on 16 vCPUs (Intel Xeon).", "melt, quench and vibrations of the glass with PET-MAD, 6 runs (110 atoms): 970 to 1,112 s each on 4 vCPUs (Intel Xeon).", "r²SCAN relaxation of the glass in our DFT code, 6 runs (110 atoms): 171 to 630 s each on 16 vCPUs (AMD EPYC, Intel Xeon).", "levels of the glass in our DFT code, once with HSE06 and twice with dielectric-dependent PBE0, 6 runs (110 atoms): 381 to 832 s each on 16 vCPUs (AMD EPYC).", "melt and quench of the insulator on the channel with PET-MAD, 10 runs (225 atoms): 616 to 3,151 s each on 16 vCPUs (AMD EPYC, Intel Xeon).", "r²SCAN relaxation of the stack in our DFT code, 10 runs (225 atoms): 190 to 814 s each on 16 vCPUs (AMD EPYC, Intel Xeon)."]}